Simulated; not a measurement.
{"material": "amorphous SiO₂/largely crystalline HfO₂ with an oxide layer of 75% Sr and 25% Ba", "family": "dipole layers between amorphous silica and largely crystalline hafnia", "design": {"dopant": "Ba", "codopant": "Sr", "share": 75}, "added_cations_1e14_per_cm2": {"Ba": 1.81, "Sr": 5.44}, "method": "Learned potentials made this structure. NEP89 quenched the two films, and PET-MAD relaxed them, and then, with every mass set to 25 u, melted the middle of the stack at 5000 K, held it at 3200 K for 4.5 ps, cooled it to 1400 K in 9 ps and then to 100 K, and relaxed it. r²SCAN at 500 eV (PAW, Γ point, dipole correction) then relaxed it for up to 12 steps, towards 0.12 eV/Å. Atoms tagged 0 stayed where the potentials put them, and those tagged 2 moved as one body. The undoped stacks' and crystalline oxides' values were calculated beforehand in the DFT code, with the same PAW files. A threshold shift is the vacuum step of a blank, which is the same stack with a layer of HfO₂, less this stack's.", "check_against_measurements": "This method missed its check: for six elements, differences between mean shifts were 0.32 V off, where 0.25 was allowed and predicting no change gives 0.44. That supports a large change's direction, and not its size. The other quantities are unchecked. No measured shift was compared for Ba. Measured with Sr alone, in other stacks: the most negative of five caps of unknown dose (Kirsch et al., Applied Physics Letters, 2008), whose shifts were 0.25 to 0.6 V in size (Sivasubramani et al., VLSI Symposium 2007).", "limits": "There is no silicon channel, gate metal or fixed charge, and the layer was put at the interface by hand. The potentials have no explicit long-range electrostatics. PET-MAD's energies favour large dipoles more than r²SCAN's do, so it probably exaggerates differences between layers. The slab's free faces can set its gap. The melt's height is fixed by an assumed volume for each oxide, which the added thickness mostly repeats.", "note": "This is one small glass. Its step scatters from glass to glass by 0.6 to 1.2 V, depending on the layer, so only the mean of many is a prediction. A state's shares are as the DFT code divides it among the atoms, and another division would give other shares.", "zero_of_the_shifts": "The blank only adds HfO₂ to HfO₂, which should shift nothing, yet its vacuum step lies 0.26 ± 0.05 V from that of the stack with no layer, for an unknown cause. So the zero of these shifts is unsure by about that much, and those from the blank were mostly more negative than the measured ones.", "threshold_shift_of_all_cells_V": {"mean": -1.08, "standard_error": 0.088, "cells": 127, "mean_from_the_stack_with_no_layer": -0.823}, "r2SCAN": {"vacuum_step_hafnia_less_silica_eV": 0.606, "slab_gap_eV": 3.547, "highest_filled_state_shares": {"Si": 0.0, "O": 0.95, "Hf": 0.05, "Sr": 0.0, "Ba": 0.0}, "lowest_empty_state_shares": {"Si": 0.23, "O": 0.71, "Hf": 0.01, "Sr": 0.04, "Ba": 0.02}, "threshold_shift_V": -2.002, "largest_force_left_eV_per_angstrom": 0.106, "dopants": {"Ba": {"effective_coordination_number": 6.51, "oxygen_bond_angstrom": 2.743, "share_of_its_oxygens_on_Si": 0.6, "share_of_its_oxygens_on_Hf": 0.47}, "Sr": {"effective_coordination_number": 4.93, "oxygen_bond_angstrom": 2.491, "share_of_its_oxygens_on_Si": 0.65, "share_of_its_oxygens_on_Hf": 0.48}}, "Si_O_Si_bridges": 41, "oxygens_on_one_Si": 14, "O_O_bonds": 0}, "structure_from_the_learned_potentials": {"cell_angstrom": [10.5, 10.5, 29.0], "elements": "Si O O Si O O O O O O O O O O Si O O O O Si O Si O Si O O O Si O O Si O Si Si O O O O O Si O O Si Si Si Si Si O O O O O O Si Si O O O Si Si Si Si O O O O O O Si Si O O O O Hf O O Hf Hf O O Hf O O O O O Hf Hf O O Hf Hf O O Hf O O O O O Hf O O O Hf Hf Hf O O Hf O O O Hf O O O O O O O O Hf O Hf Hf Hf Hf O O O O O O O O Hf Hf Hf Hf O O O O O Sr Ba O Sr Sr O O O O Ba Sr Sr O Sr", "tags": "1001111100110100100000001010110110011001000101000001100100111100111110012212212222211111122211212111212122211212122211221122112121112212122211111111111111111111", "positions_angstrom": [[4.828, 5.15, 9.68], [6.033, 1.217, 6.191], [3.886, 8.082, 8.507], [2.556, 3.313, 10.628], [9.619, 1.768, 11.453], [9.879, 7.17, 11.44], [10.387, 0.9, 9.121], [5.92, 4.246, 10.441], [4.447, 2.524, 7.918], [1.002, 2.716, 5.155], [0.973, 3.182, 10.255], [5.723, 3.55, 13.078], [8.086, 0.843, 7.877], [1.468, 7.67, 9.652], [3.244, 1.565, 8.448], [6.092, 9.52, 7.724], [1.581, 5.705, 11.601], [9.304, 9.105, 7.926], [6.905, 5.936, 5.92], [1.547, 9.244, 5.758], [5.449, 5.414, 8.17], [9.769, 4.477, 8.387], [0.288, 3.91, 7.287], [2.596, 6.413, 5.881], [3.924, 8.112, 12.424], [10.462, 9.365, 5.479], [8.32, 10.316, 10.254], [6.982, 0.121, 6.894], [6.104, 6.388, 16.62], [3.362, 4.472, 9.766], [2.14, 1.703, 5.769], [8.006, 4.54, 11.961], [5.162, 7.977, 11.343], [4.805, 9.402, 8.694], [7.857, 9.764, 5.825], [9.133, 3.234, 9.205], [2.883, 8.377, 14.946], [8.753, 5.523, 7.697], [1.642, 5.239, 5.283], [10.193, 2.267, 10.01], [5.622, 3.816, 6.019], [9.032, 7.354, 5.862], [8.516, 5.862, 6.133], [7.475, 7.179, 16.292], [4.952, 2.414, 6.367], [8.187, 0.922, 11.511], [9.152, 8.893, 6.291], [4.192, 6.049, 5.862], [2.104, 0.169, 5.217], [2.278, 7.878, 5.176], [9.487, 4.816, 5.272], [3.043, 1.868, 9.995], [7.854, 0.172, 12.846], [5.515, 5.344, 6.534], [2.284, 7.912, 8.259], [5.193, 9.262, 10.285], [2.138, 6.531, 7.436], [2.01, 1.713, 7.405], [9.076, 10.482, 8.817], [1.313, 7.761, 14.743], [0.642, 6.541, 10.621], [6.696, 3.65, 11.794], [3.814, 0.082, 8.285], [1.738, 9.137, 7.362], [10.404, 5.53, 9.47], [7.017, 2.062, 11.294], [4.838, 6.564, 10.526], [5.686, 1.274, 17.85], [2.888, 8.973, 13.362], [0.465, 4.179, 5.697], [3.65, 2.209, 5.42], [6.564, 7.858, 12.054], [7.316, 10.092, 23.779], [2.068, 3.081, 23.796], [6.95, 8.603, 19.374], [2.068, 10.085, 23.784], [4.512, 6.578, 23.845], [1.828, 8.208, 19.547], [5.941, 3.081, 22.305], [9.756, 3.085, 23.842], [7.316, 3.088, 23.773], [0.696, 10.086, 22.313], [9.757, 6.588, 23.836], [7.573, 8.804, 15.829], [0.306, 8.468, 18.329], [3.493, 6.732, 19.838], [0.0, 4.363, 17.193], [1.909, 4.75, 16.301], [6.837, 4.799, 19.728], [2.068, 6.588, 23.795], [4.512, 3.076, 23.84], [0.698, 3.087, 22.322], [3.31, 4.724, 19.954], [8.018, 9.984, 18.336], [10.081, 4.836, 22.027], [9.461, 9.045, 17.127], [2.104, 8.333, 21.833], [1.038, 10.08, 20.221], [5.911, 10.105, 20.235], [3.323, 0.309, 18.996], [7.353, 8.335, 21.828], [0.073, 4.793, 19.192], [10.079, 8.337, 22.021], [2.108, 4.785, 18.408], [2.107, 4.838, 21.84], [8.611, 8.336, 23.41], [3.36, 1.328, 23.418], [4.965, 1.322, 19.636], [2.881, 8.144, 17.836], [7.354, 4.843, 21.824], [1.706, 1.37, 19.553], [4.511, 10.078, 23.843], [8.614, 4.603, 19.078], [9.757, 10.086, 23.836], [8.607, 1.336, 23.407], [7.351, 1.336, 21.821], [10.408, 3.038, 14.836], [0.725, 6.495, 20.142], [10.08, 1.339, 22.023], [4.824, 1.329, 22.021], [3.578, 5.791, 16.374], [6.057, 3.03, 20.243], [4.83, 4.832, 22.03], [3.36, 8.328, 23.418], [0.681, 3.177, 20.189], [4.417, 6.822, 17.908], [8.608, 4.836, 23.41], [7.198, 0.598, 16.643], [5.942, 10.082, 22.31], [3.392, 2.694, 19.874], [2.811, 3.384, 15.286], [6.384, 6.702, 20.132], [2.104, 1.34, 21.833], [4.828, 8.33, 22.028], [8.245, 7.407, 17.771], [7.318, 6.587, 23.789], [1.308, 6.126, 14.793], [0.698, 6.586, 22.318], [5.947, 6.582, 22.315], [3.363, 4.829, 23.423], [9.85, 2.414, 16.587], [5.785, 0.625, 15.302], [1.353, 8.387, 13.173], [0.82, 1.664, 17.801], [3.152, 0.026, 13.336], [8.254, 6.42, 15.087], [5.423, 0.999, 13.048], [7.87, 6.515, 10.193], [0.048, 8.403, 15.448], [3.332, 5.379, 13.125], [1.622, 1.907, 13.707], [5.538, 8.535, 18.054], [2.843, 3.245, 12.179], [7.838, 2.521, 16.648], [4.992, 4.875, 18.712], [5.576, 3.829, 15.947], [8.532, 8.483, 13.506], [3.931, 10.063, 16.775], [9.315, 0.421, 16.225], [9.61, 5.049, 13.659]]}, "structure_after_r2SCAN": {"cell_angstrom": [10.5, 10.5, 29.0], "elements": "Si O O Si O O O O O O O O O O Si O O O O Si O Si O Si O O O Si O O Si O Si Si O O O O O Si O O Si Si Si Si Si O O O O O O Si Si O O O Si Si Si Si O O O O O O Si Si O O O O Hf O O Hf Hf O O Hf O O O O O Hf Hf O O Hf Hf O O Hf O O O O O Hf O O O Hf Hf Hf O O Hf O O O Hf O O O O O O O O Hf O Hf Hf Hf Hf O O O O O O O O Hf Hf Hf Hf O O O O O Sr Ba O Sr Sr O O O O Ba Sr Sr O Sr", "tags": "1001111100110100100000001010110110011001000101000001100100111100111110012212212222211111122211212111212122211212122211221122112121112212122211111111111111111111", "positions_angstrom": [[4.871, 5.143, 9.674], [6.033, 1.217, 6.191], [3.886, 8.082, 8.507], [2.572, 3.353, 10.602], [9.711, 1.763, 11.405], [9.949, 7.103, 11.44], [10.414, 0.914, 9.052], [5.985, 4.226, 10.362], [4.447, 2.524, 7.918], [1.002, 2.716, 5.155], [1.007, 3.211, 10.162], [5.81, 3.565, 12.964], [8.086, 0.843, 7.877], [1.474, 7.68, 9.645], [3.244, 1.565, 8.448], [6.092, 9.52, 7.724], [1.673, 5.642, 11.51], [9.304, 9.105, 7.926], [6.905, 5.936, 5.92], [1.547, 9.244, 5.758], [5.449, 5.414, 8.17], [9.769, 4.477, 8.387], [0.288, 3.91, 7.287], [2.596, 6.413, 5.881], [4.051, 8.055, 12.388], [10.462, 9.365, 5.479], [8.394, 10.306, 10.252], [6.982, 0.121, 6.894], [6.197, 6.472, 16.335], [3.407, 4.479, 9.733], [2.14, 1.703, 5.769], [8.101, 4.54, 11.829], [5.259, 7.97, 11.299], [4.805, 9.402, 8.694], [7.857, 9.764, 5.825], [9.144, 3.227, 9.184], [2.911, 8.495, 14.786], [8.753, 5.523, 7.697], [1.642, 5.239, 5.283], [10.24, 2.274, 9.96], [5.622, 3.816, 6.019], [9.032, 7.354, 5.862], [8.516, 5.862, 6.133], [7.576, 7.252, 16.044], [4.952, 2.414, 6.367], [8.272, 0.948, 11.48], [9.152, 8.893, 6.291], [4.192, 6.049, 5.862], [2.104, 0.169, 5.217], [2.278, 7.878, 5.176], [9.487, 4.816, 5.272], [3.048, 1.885, 9.985], [7.924, 0.246, 12.829], [5.515, 5.344, 6.534], [2.284, 7.912, 8.259], [5.22, 9.273, 10.266], [2.138, 6.531, 7.436], [2.01, 1.713, 7.405], [9.101, 10.491, 8.804], [1.381, 7.816, 14.538], [0.704, 6.51, 10.596], [6.791, 3.65, 11.695], [3.814, 0.082, 8.285], [1.738, 9.137, 7.362], [10.436, 5.539, 9.431], [7.115, 2.075, 11.177], [4.926, 6.56, 10.495], [5.806, 1.403, 17.587], [2.973, 8.991, 13.185], [0.465, 4.179, 5.697], [3.65, 2.209, 5.42], [6.687, 7.885, 11.947], [7.429, 10.206, 23.476], [2.181, 3.195, 23.493], [7.044, 8.705, 19.117], [2.181, 10.2, 23.481], [4.624, 6.692, 23.542], [1.938, 8.316, 19.269], [6.053, 3.195, 22.001], [9.868, 3.199, 23.539], [7.428, 3.202, 23.469], [0.808, 10.2, 22.009], [9.87, 6.702, 23.533], [7.666, 8.875, 15.586], [0.415, 8.527, 18.044], [3.593, 6.835, 19.554], [0.108, 4.433, 16.923], [2.03, 4.817, 16.119], [6.969, 4.91, 19.441], [2.181, 6.702, 23.491], [4.624, 3.19, 23.537], [0.81, 3.202, 22.018], [3.466, 4.83, 19.703], [8.122, 10.075, 18.077], [10.193, 4.95, 21.724], [9.549, 9.111, 16.886], [2.217, 8.448, 21.529], [1.128, 10.194, 19.908], [6.018, 10.215, 19.94], [3.452, 0.392, 18.76], [7.465, 8.45, 21.524], [0.181, 4.898, 18.928], [10.192, 8.451, 21.718], [2.219, 4.896, 18.171], [2.22, 4.952, 21.536], [8.723, 8.45, 23.106], [3.473, 1.443, 23.114], [5.075, 1.437, 19.37], [2.987, 8.23, 17.555], [7.467, 4.958, 21.52], [1.821, 1.477, 19.257], [4.624, 10.192, 23.54], [8.728, 4.65, 18.781], [9.87, 10.2, 23.532], [8.72, 1.45, 23.103], [7.464, 1.451, 21.518], [10.463, 3.035, 14.569], [0.82, 6.605, 19.856], [10.192, 1.453, 21.719], [4.937, 1.443, 21.718], [3.679, 5.887, 16.08], [6.155, 3.159, 19.942], [4.942, 4.946, 21.726], [3.473, 8.442, 23.115], [0.766, 3.262, 19.88], [4.53, 6.931, 17.634], [8.72, 4.95, 23.106], [7.299, 0.655, 16.387], [6.054, 10.196, 22.007], [3.492, 2.806, 19.557], [2.929, 3.455, 15.084], [6.477, 6.807, 19.826], [2.217, 1.455, 21.53], [4.94, 8.444, 21.724], [8.338, 7.473, 17.524], [7.43, 6.701, 23.485], [1.388, 6.192, 14.62], [0.811, 6.701, 22.014], [6.059, 6.696, 22.012], [3.476, 4.943, 23.12], [9.946, 2.48, 16.337], [5.822, 0.66, 15.1], [1.464, 8.38, 12.94], [1.024, 1.748, 17.445], [3.248, 0.033, 13.056], [8.379, 6.496, 14.856], [5.474, 1.045, 12.886], [7.926, 6.517, 10.162], [0.11, 8.501, 15.176], [3.479, 5.343, 13.114], [1.75, 1.871, 13.666], [5.644, 8.637, 17.775], [2.891, 3.25, 12.138], [7.934, 2.579, 16.359], [5.108, 4.982, 18.421], [5.672, 3.852, 15.834], [8.673, 8.533, 13.34], [4.012, 10.176, 16.554], [9.426, 0.488, 15.991], [9.748, 5.091, 13.491]]}, "run_times": ["melt and quench of 2 cells with the learned potential PET-MAD, 64 runs (160 atoms): 2,636 to 7,212 s each on 4 vCPUs (AMD EPYC, Intel Xeon).", "r²SCAN relaxation, 127 runs (160 atoms): 93 to 1,221 s each on 16 vCPUs (AMD EPYC, Intel Xeon).", "HSE06 single point, 4 runs (160 atoms): 686 to 1,504 s each on 16 vCPUs (AMD EPYC, Intel Xeon)."]}